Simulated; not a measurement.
{"formula": "Ba3Fe10SnO20", "space_group": "C2/m", "property": "Bader charges", "method": {"name": "r²SCAN+U (U = 2.5 eV on Fe), with Bader's analysis of the density", "program": "our DFT code", "known_error": "In our tests on over 100 crystals, our DFT code's and VASP's mean charges of an element differed by 0.01 e in the median, and by about 0.3 e at most, in perchlorates, where our DFT code's match a calculation with all the electrons."}, "notes": ["Sites are numbered by element in the order of the structure's list, and are given only where an element's atoms differ by 0.05 e or more.", "A Bader charge is not an oxidation state: in a salt it's usually smaller, and in an alloy it also counts how the atoms share the space.", "Our own script averages the atoms' charges, and gives any maximum of the density on a bond between two like atoms of a non-metal or metalloid to those atoms.", "The values leave out spin–orbit coupling.", "The remaining notes are on the crystal's structure and ground state.", "In our tests on oxides, the gap in r²SCAN with a U missed measured ones by 0.5 eV on average, and was about as often too wide as too narrow.", "r²SCAN+U can choose the wrong magnetic order, or give one to a crystal that really has none."], "structure": {"cell": {"a": 16.153, "b": 11.904, "c": 5.256, "beta": 107.84}, "sites": [["Ba", "2a", 0, 0, 0], ["Ba", "4i", 0.28, 0, 0.2674], ["Fe", "4h", 0, 0.3635, 0.5], ["Fe", "8j", 0.1386, 0.2834, 0.166], ["Fe", "8j", 0.1443, 0.1375, 0.6576], ["Sn", "2b", 0, 0.5, 0], ["O", "4i", 0.0988, 0, 0.5167], ["O", "4i", 0.4351, 0, 0.6055], ["O", "8j", 0.0741, 0.3782, 0.8863], ["O", "8j", 0.0833, 0.2548, 0.4279], ["O", "8j", 0.1416, 0.1426, 0.0104], ["O", "8j", 0.24, 0.3607, 0.3252]], "relaxed_in": "r²SCAN+U (U = 2.5 eV on Fe)", "starting_structure": "a calculated one from the Materials Project"}, "values": {"mean_charges_e": {"Ba": 1.66, "Fe": 1.83, "Sn": 2.55, "O": -1.29}, "charges_of_unlike_sites_e": {"Fe1": 1.95, "Fe2": 1.81, "Fe3": 1.79, "O1": -1.27, "O2": -1.33, "O3": -1.31, "O4": -1.28, "O5": -1.3, "O6": -1.26}, "mean_basin_volumes_Å3": {"Ba": 25.3, "Fe": 9.3, "Sn": 9.8, "O": 15.1}}, "ground_state": {"method": "r²SCAN+U", "program": "our DFT code", "energy_above_hull_meV_per_atom": 15, "magnetic_order": "antiferromagnetic"}, "run_times": {"this_property": ["Our DFT code, r²SCAN+U single point with Bader charges (68 atoms, 48 k-points, spin-polarised): 7.2 min on 16 vCPUs (AMD EPYC)."]}}